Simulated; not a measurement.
{"formula": "Zn3InGaO6", "space_group": "R3m", "property": "point defect", "of": {"defect": "Ga vacancy"}, "method": {"name": "HSE06 supercell at one k-point, with the atoms held where r²SCAN left them after a search in PBEsol, and corrected for its size", "program": "VASP 6.6.1, with our DFT code for the band gap and the permittivities, and pydefect 0.10.1 for the correction", "known_error": "This sort of defect wasn't checked systematically, but donors' levels deeper than 0.1 eV were 0.3 eV from measured ones on average, and anion vacancies' 0.5 eV; it binds localised holes less deeply than our study in r²SCAN, by up to 2 eV in the widest gaps."}, "notes": ["Charges from +3 to −3 were calculated, in a supercell of 99 atoms whose images lie 9.9 Å apart. There, at one mean-value k-point, away from Γ, VASP relaxed 50 defect structures with PBEsol, and then, with r²SCAN, the best at each charge that the defect held. A relaxation stops, often at its first step in the second functional, once it is predicted to gain under 4 meV more in the first or 8 meV in the second, and that gain is counted. One that runs out of steps may have up to 50 meV left. The size correction (after Kumagai and Oba) uses a static permittivity of 9.6 to 11.5 by axis.", "At a charge of −1 or above, the vacancy's holes can bond the anions around it in many ways. So further starting structures brought those anions together, or moved one towards the empty site. The most promising new structures, if any, were also relaxed in r²SCAN, and count where it finds them clearly lower. A still lower one isn't ruled out.", "Only the nearest neighbours are listed, so longer bonds may be left out.", "The remaining notes are on the crystal's structure and ground state.", "The gap of an oxide of Zn, Cd, In or tetravalent Sn in r²SCAN is often half the real one."], "caution": "Some of these results are doubtful; see the notes after them.", "values": {"host_band_gap_eV": 2.8, "stable_charges": null, "transition_levels": [{"charges": "+1/-2", "above_valence_band_eV": null, "below_conduction_band_eV": null}, {"charges": "-2/-3", "above_valence_band_eV": 1.61, "below_conduction_band_eV": 1.18}]}, "structure": {"cell": {"a": 3.288, "c": 41.393}, "sites": [["Zn", "3a", 0, 0, 0], ["Zn", "3a", 0, 0, 0.1243], ["Zn", "3a", 0, 0, 0.5197], ["In", "3a", 0, 0, 0.2599], ["Ga", "3a", 0, 0, 0.3955], ["O", "3a", 0, 0, 0.0624], ["O", "3a", 0, 0, 0.1719], ["O", "3a", 0, 0, 0.3481], ["O", "3a", 0, 0, 0.4431], ["O", "3a", 0, 0, 0.5671], ["O", "3a", 0, 0, 0.9528]], "relaxed_in": "r²SCAN", "starting_structure": "a calculated one from the Materials Project"}, "ground_state": {"method": "r²SCAN", "program": "our DFT code", "energy_above_hull_meV_per_atom": 14, "magnetic_order": "none"}, "notes_on_the_results": {"notes": ["VASP then ran HSE06 on seven of the defect's structures and on the perfect cell, with the atoms held. Those are the states that were stable in r²SCAN or might become so, and the hybrid hasn't tested any other charge. The valence-band top is the perfect cell's highest level, moved by r²SCAN's step from its k-point to the true top, and the gap of 2.8 eV is HSE06's by our DFT code.", "A hybrid can put a charge's structures and spins in another order than r²SCAN does, and tends to favour bonds between anions. So any other one that r²SCAN had relaxed was to be repeated too, if by r²SCAN's differences of energy it would come within 0.2 eV of being stable in HSE06, within 0.5 eV at a charge that HSE06 hadn't yet run, or within 0.8 eV where it has more such bonds than r²SCAN's choice. That added one run, at a charge of 0. For the charge of 0, another structure lies 0.08 eV below the first one that HSE06 ran, and takes its place. r²SCAN had put it about as low as its own choice.", "The level (−2/−3) lies 1.61 eV above the valence-band top and 1.18 eV below the conduction-band bottom.", "At a charge of −3, its 5 nearest O (at first 1.90 to 1.97 Å away) move by 0.1 to 0.7 Å outwards. At a charge of −2, with one unpaired electron and 84% of the atoms' spin on one O, its 5 nearest O (at first 1.90 to 1.97 Å away) move by 0.1 to 0.6 Å outwards. At a charge of +1, one O atom nearby moves 2.6 Å, into the empty site, and then has 2 O at 1.48 Å.", "At a charge of +2, HSE06 leaves a force of 1.1 eV/Å, net of any in the perfect cell, on an atom of a localised state that misses being stable by 0.26 eV, so that state might gain up to some tenths of an eV by relaxing. With self-interaction taken out, the study in r²SCAN traps a hole 1.73 eV from the valence-band top, at a charge of −2. Methods can differ by half an eV or more on such a carrier, even on one structure.", "HSE06 often makes so wide a gap too narrow, by a few tenths of an eV or, in the widest, by over 2 eV, so levels may lie further from one edge or both than is given, and one just inside the true gap may be missed.", "Separate calculations, on this crystal or similar ones, suggest that, at a charge of +3, 0 or −1, the vacancy may have a lower structure than this search found, in which an atom of another element has left its own site for the empty one. So the values that this is estimated to change most aren't given, and others may be off by some tenths of an eV. The other values and notes are for the structures that were found, which may persist behind a barrier that wasn't calculated."]}, "run_times": {"this_property": ["Our DFT code, r²SCAN single point (11 atoms, 100 k-points): 7 s on 4 vCPUs (Intel Xeon Platinum 8488C).", "Our DFT code, HSE06 single point with band energies (11 atoms, 100 k-points, bands at 1 k-point): 48 s on 16 vCPUs (AMD EPYC).", "Our DFT code, r²SCAN single point with band energies (11 atoms, 169 k-points, bands at 4 k-points): 10 s on 4 vCPUs (AMD EPYC).", "Our DFT code, r²SCAN DFPT Γ-point phonons, permittivity and Born charges with their ground state (11 atoms, 128 k-points, further k-points of its own for the field's response): 62 s on 16 vCPUs (AMD EPYC).", "pydefect, finite-size charge corrections, 66 runs: 2 to 3 s each on 4 vCPUs, summing to 2.3 min.", "Its runs, timed or not, include those on the perfect crystal, and the semilocal search for the defect's structures."]}}